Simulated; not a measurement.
{"formula": "Y5Rh2In4", "space_group": "Pbam", "property": "electric field gradients and quadrupole couplings", "method": {"name": "r²SCAN", "program": "dft", "known_error": "In our tests on 74 crystals, 83 quadrupole couplings of various elements lay typically 10% from the measured ones, and within 25% four times in five, though small ones can be far off."}, "notes": ["The gradients are for atoms at rest. Vzz is the tensor's principal value of largest size. A coupling is the size of eQVzz/h, for the isotope's tabulated quadrupole moment Q (Stone, IAEA, INDC(NDS)-0833, 2021). A site's number counts its element's sites in the structure's order.", "Spin–orbit coupling is left out, which can move the gradients at and beside In. In our tests it moved some heavy elements' by next to nothing, and Bi's in Bi₂Se₃ by over half."], "caution": "Some of these results are doubtful; see the notes after them.", "structure": {"cell": {"a": 8.023, "b": 18.176, "c": 3.626}, "sites": [["Y", "2a", 0, 0, 0], ["Y", "4g", 0.1157, 0.4124, 0], ["Y", "4g", 0.245, 0.2211, 0], ["Rh", "4h", 0.0196, 0.3052, 0.5], ["In", "4h", 0.0713, 0.8494, 0.5], ["In", "4h", 0.2082, 0.5691, 0.5]], "relaxed_in": "r²SCAN", "starting_structure": "a calculated one from the Materials Cloud three-dimensional crystals database, as copied in the data set Massive Atomic Diversity"}, "values": {"sites": {"Y1": {"Vzz_1e21_V_per_m2": 3.21, "asymmetry": 0.22}, "Y2": {"Vzz_1e21_V_per_m2": 2.69, "asymmetry": 0.18}, "Y3": {"Vzz_1e21_V_per_m2": 7.42, "asymmetry": 0.06}, "Rh": {"Vzz_1e21_V_per_m2": 12.4, "asymmetry": 0.82}, "In1": {"Vzz_1e21_V_per_m2": -10.3, "asymmetry": 0.45, "Vzz_axis": "towards a neighbouring Rh", "isotope": "115In", "quadrupole_coupling_size_MHz": 193, "highest_NQR_line_MHz": 31.7}, "In2": {"Vzz_1e21_V_per_m2": -11.8, "asymmetry": 0.34, "Vzz_axis": "towards a neighbouring Rh", "isotope": "115In", "quadrupole_coupling_size_MHz": 220, "highest_NQR_line_MHz": 36.3}}}, "ground_state": {"method": "r²SCAN", "program": "dft", "energy_above_hull_meV_per_atom": 0, "magnetic_order": "none"}, "notes_on_the_results": {"notes": ["By Löwdin's projections, In1's p orbital along the axis of Vzz holds 0.89 electrons, and the two across it 0.75 each on average; In2's p orbital along the axis of Vzz holds 0.90 electrons, and the two across it 0.76 each on average. These counts move charge from anions to cations, so they compare only between sites with like neighbours, and to about 0.03 electron. In our tests an imbalance of under 0.2 electron followed the gradient poorly.", "At Y1, Y2, Y3 and Rh, a coarser mesh of k-points may change the gradient by up to a quarter, or by 0.04 × 10²¹ V/m² where it is small.", "Where the asymmetry is near 1, Vzz's sign and axis say little."]}, "run_times": {"this_property": ["r²SCAN single point with electric field gradients, 2 runs (22 atoms): 19 s (180 k-points) and 28 s (360 k-points) on 16 vCPUs (AMD EPYC).", "r²SCAN single point (22 atoms, 180 k-points): 31 s on 16 vCPUs (AMD EPYC).", "Together these used 21 vCPU-minutes."]}}